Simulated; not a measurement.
{"formula": "Cs2GeBr2Cl4", "space_group": "I4/mmm", "property": "spin–orbit splittings at the band edges", "method": {"name": "r²SCAN with spin–orbit coupling", "program": "dft", "known_error": "In our tests on 11 semiconductors with no atom heavier than tellurium, r²SCAN's split-off energies were typically 5% under the measured ones (in Carrier and Wei, arXiv:cond-mat/0403409), while its gaps are usually too narrow, and its spin splittings have had only one test against measurement (Sakano et al., arXiv:1205.3005)."}, "notes": ["The bands, and so the gap, were made self-consistent with spin–orbit coupling, with no atom moved.", "The crystal has an inversion, which with time reversal keeps every level twofold, so no band's spins are split.", "The remaining notes are on the crystal's structure and ground state.", "The gap of a halide in r²SCAN+rVV10 is typically 25 to 35% too narrow, by our tests."], "structure": {"cell": {"a": 7.407, "c": 9.997}, "sites": [["Cs", "4d", 0, 0.5, 0.25], ["Ge", "2a", 0, 0, 0], ["Br", "4e", 0, 0, 0.2482], ["Cl", "8h", 0.2218, 0.2218, 0]], "relaxed_in": "r²SCAN+rVV10", "starting_structure": "a calculated one from the Alexandria database"}, "values": {"r²SCAN_gap_without_the_coupling_eV": 1.82, "r²SCAN_gap_with_the_coupling_eV": 1.72, "valence_top_at": "Γ", "conduction_bottom_at": "Γ", "valence_spin_splitting_meV": 0, "valence_spin_splitting_coefficient_α_eV_Å": 0, "conduction_spin_splitting_meV": 0, "conduction_spin_splitting_coefficient_α_eV_Å": 0}, "ground_state": {"method": "r²SCAN+rVV10", "program": "dft", "energy_above_hull_meV_per_atom": 4, "magnetic_order": "none"}, "notes_on_the_results": {"notes": ["Without the coupling, neither edge is a threefold level that lies clear of the other bands, so no split-off energy is given."]}, "run_times": {"this_property": ["r²SCAN single point, 2 runs (9 atoms): 7 s (45 k-points) and 14 s (5×5×5 k-mesh) on 4 vCPUs (Intel Xeon).", "r²SCAN single point with band energies, 2 runs (9 atoms, 45 k-points): 14 s (bands at 10 k-points) and 18 s (bands at 37 k-points) on 4 vCPUs (Intel Xeon).", "r²SCAN+SOC single point with band energies (9 atoms, 45 k-points, with a search for the band edges over many further k-points): 9 s on 16 vCPUs (AMD EPYC).", "Together these used 5.9 vCPU-minutes."]}}